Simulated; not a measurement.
{"material": "amorphous SiO₂/largely crystalline HfO₂ with an oxide layer of Tb, at 10.9×10¹⁴ cations/cm²", "family": "thinner and thicker dipole layers between amorphous silica and largely crystalline hafnia", "design": {"dopant": "Tb", "codopant": null, "share": 50, "cations": 12}, "added_cations_1e14_per_cm2": {"Tb": 10.88}, "method": "Learned potentials made this structure. NEP89 quenched the two films, and PET-MAD relaxed them, and then, with every mass set to 25 u, melted the middle of the stack at 5000 K, held it at 3200 K for 4.5 ps, cooled it to 1400 K in 9 ps and then to 100 K, and relaxed it. r²SCAN in our DFT code at 500 eV (PAW, Γ point, dipole correction) then relaxed it for up to 12 steps, towards 0.12 eV/Å. Atoms tagged 0 stayed where the potentials put them, and those tagged 2 moved as one body. The undoped stacks' and crystalline oxides' values were calculated beforehand in our DFT code, with the same PAW files. A threshold shift is the vacuum step of a blank, which is the same stack with a layer of HfO₂, less this stack's. The learned potential is poor for open 4f shells, so it melted Y in place of Tb, and only the DFT relaxation tells the two apart. There Tb is trivalent, with its 4f electrons held in the core, so their levels are left out of the gap. The blank's layer has as many cations as this one. What HSE06 adds to the blank is taken from a blank with eight. No cell was tested for whether bonds still join the silica to the hafnia.", "check_against_measurements": "At this dose the method failed its check. With La, Al and Y, mean shifts from the blank were 0.37 V off, where predicting no shift gives 0.29, though the three came out in the measured order. From the stack with no layer, which wasn't the check's zero, they were 0.20 V off. The measured values were interpolated or scaled from other doses, and the other elements and quantities are unchecked at this one. No measured shift was compared for Tb.", "limits": "There is no silicon channel, gate metal or fixed charge, and the layer was put at the interface by hand. The potentials have no explicit long-range electrostatics. PET-MAD's energies favour large dipoles more than r²SCAN's do, so it probably exaggerates differences between layers. The slab's free faces can set its gap. The melt's height is fixed by an assumed volume for each oxide, which the added thickness mostly repeats.", "note": "This is one small glass. Its step scatters from glass to glass by 0.6 to 1.2 V, depending on the layer, so only the mean of many is a prediction. A state's shares are as our DFT code divides it among the atoms, and another division would give other shares.", "caution": "Some of these results are doubtful; see the notes after them.", "zero_of_the_shifts": "The blank only adds HfO₂ to HfO₂, which should shift nothing, yet its vacuum step lies 0.41 ± 0.05 V from that of the stack with no layer, for an unknown cause. So the zero of these shifts is unsure by about that much, and those from the blank were mostly more negative than the measured ones.", "threshold_shift_of_all_cells_V": {"mean": -0.633, "standard_error": 0.089, "cells": 128, "mean_from_the_stack_with_no_layer": -0.223}, "r2SCAN": {"vacuum_step_hafnia_less_silica_eV": -0.028, "slab_gap_eV": 4.008, "highest_filled_state_shares": {"O": 0.95, "Si": 0.0, "Hf": 0.05, "Tb": 0.0}, "lowest_empty_state_shares": {"O": 0.4, "Si": 0.01, "Hf": 0.56, "Tb": 0.02}, "threshold_shift_V": -1.689, "largest_force_left_eV_per_angstrom": 0.098, "dopants": {"Tb": {"effective_coordination_number": 5.38, "oxygen_bond_angstrom": 2.297, "share_of_its_oxygens_on_Si": 0.6, "share_of_its_oxygens_on_Hf": 0.42}}, "Si_O_Si_bridges": 36, "oxygens_on_one_Si": 24, "O_O_bonds": 0}, "structure_from_the_learned_potentials": {"cell_angstrom": [10.5, 10.5, 31.0], "elements": "O O Si O O O O O O Si Si Si Si O O Si O Si O O O Si Si O O Si O O Si O O O O Si O Si Si O O Si O O O O O O O O Si O O O Si O O O O Si Si Si Si O Si Si O O O O O Si O O Hf O O Hf O Hf Hf O O O Hf Hf O O Hf O Hf O Hf O O O Hf O Hf O O O O O Hf O O O O O O O O O O O O O O O O Hf O O Hf Hf O O O Hf O O Hf Hf O O O Hf O O Hf Hf O Hf Hf Hf O O Tb O Tb Tb O Tb O Tb O O O Tb O O Tb Tb O O O O O Tb Tb Tb O O O Tb", "tags": "110010010100100011101110111010101001111001101001011001010110000100111010212121212121211122222212111112212222111211112111111211222211222212212122111111111111111111111111111111", "positions_angstrom": [[5.324, 7.498, 14.343], [4.601, 8.578, 10.092], [0.344, 5.976, 6.382], [9.718, 9.804, 5.571], [4.319, 3.403, 10.902], [4.152, 6.838, 8.069], [7.251, 0.693, 5.455], [0.802, 9.29, 12.254], [0.529, 8.757, 7.69], [6.088, 8.958, 10.683], [0.458, 9.596, 9.062], [3.5, 6.407, 6.642], [2.325, 9.066, 11.513], [6.832, 5.11, 6.932], [0.654, 3.058, 8.114], [5.507, 4.121, 6.801], [6.765, 10.242, 9.956], [3.896, 7.564, 15.179], [8.014, 5.564, 9.394], [6.113, 8.684, 8.075], [1.337, 2.277, 10.622], [5.512, 3.766, 9.903], [7.066, 6.059, 10.628], [4.323, 5.068, 6.186], [7.103, 7.689, 10.528], [1.517, 6.11, 18.199], [1.68, 2.08, 14.039], [5.189, 3.599, 8.309], [0.328, 2.085, 9.42], [5.562, 2.706, 5.929], [5.596, 5.433, 10.202], [8.28, 10.356, 7.659], [6.33, 2.186, 16.715], [6.818, 10.139, 8.342], [4.544, 0.043, 5.539], [4.867, 1.628, 16.113], [8.314, 0.32, 13.226], [2.396, 4.5, 12.677], [9.788, 9.024, 10.016], [5.759, 1.071, 6.092], [3.595, 9.379, 7.69], [2.697, 7.541, 11.983], [6.944, 3.174, 10.41], [9.48, 6.137, 7.312], [4.886, 0.064, 16.657], [8.721, 3.647, 7.663], [3.735, 7.748, 5.68], [1.844, 9.24, 9.957], [0.486, 8.895, 6.056], [9.287, 2.078, 9.994], [9.126, 3.583, 12.168], [1.92, 6.02, 6.86], [4.563, 8.34, 8.494], [8.68, 9.537, 12.237], [1.916, 9.595, 5.611], [7.718, 1.435, 12.209], [0.292, 7.362, 5.486], [9.912, 8.699, 11.594], [7.797, 2.831, 16.362], [8.717, 0.44, 6.187], [3.476, 9.358, 6.061], [0.119, 4.393, 5.904], [10.071, 3.192, 6.898], [8.299, 2.618, 11.192], [9.642, 1.796, 6.186], [0.574, 0.648, 8.686], [2.925, 6.364, 14.714], [0.377, 2.625, 17.956], [7.812, 3.688, 14.983], [8.234, 5.179, 7.8], [5.889, 9.12, 12.229], [5.866, 0.78, 7.688], [6.632, 5.932, 24.018], [3.191, 9.038, 14.886], [4.883, 7.046, 23.727], [4.91, 6.033, 17.92], [6.63, 4.559, 25.49], [4.803, 0.262, 20.836], [1.384, 3.269, 25.118], [6.774, 5.952, 21.849], [3.133, 4.56, 25.489], [6.467, 3.511, 21.143], [8.383, 8.519, 25.114], [6.53, 5.245, 14.623], [1.385, 9.774, 23.531], [10.172, 5.284, 21.87], [6.684, 2.807, 19.271], [8.411, 5.674, 19.764], [3.131, 5.932, 24.016], [3.132, 9.809, 25.49], [10.133, 0.686, 24.014], [10.132, 4.562, 25.491], [3.133, 2.119, 25.545], [6.633, 7.368, 25.543], [8.43, 0.144, 20.801], [1.384, 4.523, 23.534], [9.897, 4.088, 18.721], [8.985, 1.77, 16.209], [1.116, 5.196, 19.544], [1.143, 10.399, 16.648], [9.736, 0.745, 13.844], [8.381, 4.524, 23.535], [8.383, 3.268, 25.118], [8.78, 3.08, 20.149], [10.133, 2.12, 25.542], [3.132, 7.368, 25.541], [4.883, 1.797, 23.728], [10.133, 7.371, 25.542], [5.063, 6.476, 19.978], [0.053, 5.774, 17.459], [7.853, 8.858, 20.234], [8.381, 9.773, 23.53], [2.863, 5.285, 17.69], [10.031, 0.631, 21.928], [4.988, 1.705, 19.509], [3.066, 0.577, 21.804], [8.382, 7.048, 23.726], [3.105, 5.822, 21.919], [6.623, 0.56, 21.699], [10.058, 0.6, 17.572], [10.219, 0.163, 19.519], [7.585, 0.889, 19.044], [8.314, 4.537, 21.485], [6.632, 0.683, 24.017], [5.702, 5.203, 16.34], [1.041, 2.755, 20.645], [10.132, 9.812, 25.484], [1.384, 8.519, 25.114], [4.882, 9.77, 23.533], [1.384, 1.8, 23.727], [7.044, 7.081, 20.059], [1.246, 0.848, 20.85], [4.884, 4.521, 23.532], [6.633, 2.118, 25.544], [6.633, 9.81, 25.489], [4.883, 8.516, 25.116], [6.645, 7.353, 18.105], [8.382, 1.799, 23.726], [3.132, 0.683, 24.018], [1.584, 4.552, 21.465], [1.382, 7.048, 23.726], [4.843, 4.87, 21.247], [10.132, 5.934, 24.018], [4.884, 3.268, 25.116], [7.249, 10.122, 14.226], [2.445, 0.643, 19.179], [10.037, 3.019, 14.049], [7.981, 6.71, 14.988], [2.771, 2.306, 12.066], [4.937, 10.049, 13.9], [8.063, 3.708, 17.722], [2.982, 9.472, 17.785], [5.239, 4.202, 18.872], [6.663, 9.64, 17.919], [4.164, 7.643, 16.799], [3.133, 10.308, 12.25], [7.014, 5.866, 12.269], [7.544, 7.875, 13.23], [4.739, 1.608, 14.501], [4.89, 9.426, 19.395], [9.493, 7.509, 16.38], [1.192, 10.213, 14.433], [3.378, 3.623, 20.795], [4.874, 4.556, 13.792], [3.67, 2.57, 16.664], [0.266, 8.115, 14.812], [8.825, 9.47, 17.189], [2.779, 4.053, 14.928], [0.99, 6.488, 13.463], [3.033, 2.819, 18.787], [9.679, 7.217, 12.144], [0.635, 4.746, 14.714], [1.74, 7.688, 18.298], [4.08, 5.592, 12.096]]}, "structure_after_r2SCAN": {"cell_angstrom": [10.5, 10.5, 31.0], "elements": "O O Si O O O O O O Si Si Si Si O O Si O Si O O O Si Si O O Si O O Si O O O O Si O Si Si O O Si O O O O O O O O Si O O O Si O O O O Si Si Si Si O Si Si O O O O O Si O O Hf O O Hf O Hf Hf O O O Hf Hf O O Hf O Hf O Hf O O O Hf O Hf O O O O O Hf O O O O O O O O O O O O O O O O Hf O O Hf Hf O O O Hf O O Hf Hf O O O Hf O O Hf Hf O Hf Hf Hf O O Tb O Tb Tb O Tb O Tb O O O Tb O O Tb Tb O O O O O Tb Tb Tb O O O Tb", "tags": "110010010100100011101110111010101001111001101001011001010110000100111010212121212121211122222212111112212222111211112111111211222211222212212122111111111111111111111111111111", "positions_angstrom": [[5.163, 7.565, 14.264], [4.572, 8.571, 10.083], [0.344, 5.976, 6.382], [9.718, 9.804, 5.571], [4.274, 3.474, 10.886], [4.152, 6.838, 8.069], [7.251, 0.693, 5.455], [0.694, 9.342, 12.194], [0.529, 8.757, 7.69], [6.046, 8.988, 10.676], [0.458, 9.596, 9.062], [3.5, 6.407, 6.642], [2.232, 9.112, 11.51], [6.832, 5.11, 6.932], [0.654, 3.058, 8.114], [5.507, 4.121, 6.801], [6.735, 10.263, 9.946], [3.735, 7.659, 15.093], [8.001, 5.602, 9.383], [6.113, 8.684, 8.075], [1.3, 2.278, 10.629], [5.478, 3.814, 9.899], [7.035, 6.085, 10.617], [4.323, 5.068, 6.186], [7.062, 7.721, 10.543], [1.358, 6.239, 17.992], [1.546, 2.158, 14.023], [5.189, 3.599, 8.309], [0.31, 2.081, 9.42], [5.562, 2.706, 5.929], [5.568, 5.482, 10.16], [8.28, 10.356, 7.659], [6.172, 2.272, 16.58], [6.818, 10.139, 8.342], [4.544, 0.043, 5.539], [4.703, 1.758, 15.976], [8.208, 0.386, 13.178], [2.273, 4.568, 12.616], [9.737, 9.06, 9.962], [5.759, 1.071, 6.092], [3.595, 9.379, 7.69], [2.587, 7.593, 11.965], [6.918, 3.226, 10.365], [9.48, 6.137, 7.312], [4.707, 0.184, 16.483], [8.721, 3.647, 7.663], [3.735, 7.748, 5.68], [1.825, 9.238, 9.937], [0.486, 8.895, 6.056], [9.256, 2.082, 9.968], [9.079, 3.653, 12.097], [1.92, 6.02, 6.86], [4.563, 8.34, 8.494], [8.581, 9.618, 12.172], [1.916, 9.595, 5.611], [7.633, 1.514, 12.17], [0.292, 7.362, 5.486], [9.801, 8.761, 11.544], [7.632, 2.945, 16.273], [8.717, 0.44, 6.187], [3.476, 9.358, 6.061], [0.119, 4.393, 5.904], [10.071, 3.192, 6.898], [8.262, 2.664, 11.147], [9.642, 1.796, 6.186], [0.574, 0.648, 8.686], [2.756, 6.466, 14.658], [0.188, 2.76, 17.778], [7.655, 3.797, 14.892], [8.234, 5.179, 7.8], [5.806, 9.192, 12.202], [5.866, 0.78, 7.688], [6.472, 6.311, 23.836], [3.033, 9.12, 14.794], [4.723, 7.425, 23.545], [4.763, 6.187, 17.787], [6.471, 4.938, 25.308], [4.646, 0.441, 20.774], [1.225, 3.648, 24.936], [6.622, 6.267, 21.683], [2.974, 4.939, 25.307], [6.317, 3.803, 21.038], [8.223, 8.898, 24.932], [6.382, 5.342, 14.55], [1.226, 10.153, 23.349], [10.023, 5.602, 21.676], [6.52, 3.01, 19.21], [8.243, 5.915, 19.57], [2.972, 6.311, 23.833], [2.972, 10.188, 25.308], [9.973, 1.065, 23.832], [9.973, 4.941, 25.309], [2.973, 2.498, 25.362], [6.473, 7.748, 25.361], [8.278, 0.383, 20.69], [1.224, 4.902, 23.352], [9.779, 4.212, 18.619], [8.819, 1.887, 16.086], [1.002, 5.39, 19.374], [0.974, 10.51, 16.568], [9.628, 0.802, 13.788], [8.221, 4.903, 23.353], [8.223, 3.647, 24.935], [8.624, 3.314, 20.065], [9.973, 2.5, 25.36], [2.972, 7.747, 25.358], [4.723, 2.176, 23.545], [9.973, 7.75, 25.36], [4.903, 6.677, 19.801], [-0.111, 5.867, 17.3], [7.637, 9.112, 20.076], [8.221, 10.152, 23.348], [2.702, 5.409, 17.485], [9.858, 1.008, 21.767], [4.846, 1.874, 19.433], [2.91, 0.908, 21.656], [8.222, 7.427, 23.544], [2.93, 6.134, 21.728], [6.475, 0.88, 21.547], [9.902, 0.741, 17.48], [10.065, 0.315, 19.427], [7.473, 1.124, 18.926], [8.171, 4.84, 21.322], [6.473, 1.062, 23.835], [5.559, 5.278, 16.264], [0.903, 3.016, 20.411], [9.972, 10.191, 25.301], [1.224, 8.898, 24.932], [4.723, 10.149, 23.351], [1.224, 2.179, 23.545], [6.88, 7.32, 19.874], [1.082, 1.101, 20.714], [4.724, 4.9, 23.35], [6.474, 2.498, 25.361], [6.474, 10.189, 25.307], [4.724, 8.895, 24.934], [6.477, 7.559, 17.928], [8.223, 2.178, 23.544], [2.973, 1.062, 23.836], [1.438, 4.827, 21.307], [1.223, 7.428, 23.543], [4.681, 5.132, 21.135], [9.972, 6.313, 23.836], [4.724, 3.647, 24.934], [7.142, 10.197, 14.179], [2.271, 0.839, 19.052], [9.902, 3.079, 14.038], [7.824, 6.791, 14.969], [2.732, 2.382, 12.112], [4.81, 10.135, 13.86], [7.906, 3.821, 17.627], [2.817, 9.629, 17.688], [5.04, 4.353, 18.763], [6.503, 9.878, 17.821], [4.011, 7.772, 16.702], [3.035, 10.352, 12.228], [6.952, 5.888, 12.252], [7.456, 7.938, 13.197], [4.572, 1.743, 14.358], [4.718, 9.622, 19.312], [9.308, 7.652, 16.356], [1.072, 10.312, 14.367], [3.24, 3.852, 20.761], [4.716, 4.66, 13.742], [3.53, 2.688, 16.566], [0.04, 8.223, 14.719], [8.66, 9.642, 17.115], [2.647, 4.178, 14.922], [0.828, 6.552, 13.416], [2.935, 3.01, 18.726], [9.542, 7.278, 12.068], [0.503, 4.824, 14.662], [1.545, 7.822, 18.067], [3.954, 5.683, 12.024]]}, "notes_on_the_results": {"known_limit": "Where our DFT code holds a lanthanide's 4f shell in the core, it uses pslibrary's PAW files with an added f projector. That projector was set by agreement with VASP, so a repeat in VASP isn't wholly independent. "}, "run_times": ["melt and quench of 2 cells with the learned potential PET-MAD, 64 runs (174 atoms): 2,714 to 5,619 s each on 4 vCPUs (AMD EPYC, Intel Xeon).", "r²SCAN relaxation in our DFT code, 128 runs (174 atoms): 144 to 793 s each on 16 vCPUs (AMD EPYC, Intel Xeon).", "HSE06 single point in our DFT code, 4 runs (174 atoms): 538 to 1,112 s each on 16 vCPUs (AMD EPYC, Intel Xeon)."]}